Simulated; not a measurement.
{"step": "Rh(EtCp)(cod)* → Rh(cyclo[C(CHCH3)CHCHCHCH])(cod)* + H*", "covered_by": "O*, 14 in the cell, or 7.9 a nm²", "abbreviations": {"EtCp": "ethylcyclopentadienyl, C7H9", "cod": "1,5-cyclooctadiene, C8H12"}, "face": "Rh(211)", "about": "Part of a network of reactions for the thermal atomic layer deposition of Rh on itself. The slab was cut from the crystal at rev-vdW-DF2's lattice (a = 3.811 Å), and is 8.4 Å thick, with its lowest 50% of atoms held. It has (111) terraces three atoms wide, between (100) steps. In rev-vdW-DF2's tests of this slab with Cl, CO and an adatom, a finer k-mesh than the energies' moved an energy of adsorption by up to 0.02 eV (1.3%), a wider cell (where the site was the same) by 0.006 eV (0.4%), and more held layers by 0.03 eV (1.7%), where the percentages are of those energies' mean size. The clean slab has no moment in rev-vdW-DF2, but r²SCAN+rVV10 has a magnetic state that is 2 meV an atom lower, which isn't used.", "method": "Plane-wave PAW DFT in our DFT code. rev-vdW-DF2 made the structures and vibrations, from starts that learned potentials proposed, and r²SCAN+rVV10, optB88-vdW and RPBE are single points on those structures. optB88-vdW is close kin to rev-vdW-DF2, so their agreement shows little. RPBE has no dispersion, so it binds large fragments too weakly, to the slab and to each other. A star marks what is adsorbed. Energies are electronic, with no zero-point energy unless they say so. PET-MAD ran with D3 dispersion. The slab is Rh120, with its lowest 60 atoms held, in a cell of 1.78 nm² by 30 Å, with a dipole correction. Its k-mesh is 2×2 shifted for structures and 2×2 shifted for energies, which are extrapolated from a Gaussian smearing of 0.2 eV. Each energy had a search for lower electronic states. rev-vdW-DF2's also tested for a magnet, and the other methods have spin only where it found one. In a bond or a structure the slab's atoms are marked (s) and the layer's (l), and z is from the slab's highest atom under the layer alone. Atoms count as bonded within 1.22 times the sum of their covalent radii plus 0.1 Å, and hollows of different stacking aren't told apart. Wavenumbers are with the slab held still, so by the reduced mass the stretch of a bond to one of its atoms is too low, by up to about half where that atom is much the lighter. The layer is held still too, so the stretch of a heavy atom's bond to one of its light atoms can be several times too low. The layer's copies are spectators, and whatever the equation names is added to them. Every structure has that same count, which stay whole on the slab but are arranged anew, and its energy is taken against the layer alone, as its own search arranged it, which needn't be the lowest way. What is added can squeeze the spectators into the rest of a small cell, which can cost more than on a wide face at this coverage. Only a metal atom that is added, bare or in a complex, may bond to spectators, and not if one of its ligands is their like. Any other bond to one counts as another species, and so as another step. Whether such a layer would form, or last at a process's temperature, isn't tested here. Each reactant and product is at its lowest found, in a cell of its own with the whole layer. But Rh(EtCp)(cod)* was sought by landing the free molecule, so a lower form may lie behind a barrier. A path may pass through such a form, and the values still count from the given one.", "the_layer_alone_in_rev-vdW-DF2": {"copies_by_their_bonds": {"O to 3 Rh": 13, "O to 2 Rh": 1}}, "search": "The learned potential PET-MAD began 18 scans and 40 guesses with the bonds half made, tried tops in 112 further arrangements of the spectators, and refined the lowest. DFT tried 3 of its lowest paths, and a lower one may exist. Moves between sites, of the spectators too, are taken to be faster than the step.", "known_errors": ["Against 15 barriers of small molecules on Ru, Rh, Ir and NiAl, derived from measurements (three are those of functionals that match molecular beams, one of them RPBE), the mean absolute error was 0.41 eV (46% of the mean size) in rev-vdW-DF2, 0.50 (55%) in r²SCAN+rVV10, 0.35 (39%) in optB88-vdW and 0.16 (18%) in RPBE. On average rev-vdW-DF2 put the 7 from the gas 0.56 eV (77%) too low, the 5 splittings on the surface 0.29 eV (31%) too low and the 3 recombinations 0.28 eV (22%) too high. In rev-vdW-DF2, 29 differences between them of over 0.2 eV (0.87 on average) were 58% off, and 86% had the right sign. So rev-vdW-DF2 missed our pass mark (0.2 eV and 25%, with differences under 50% off and 85% right in sign). RPBE met it. Trends between faces are barely tested. No measured case had a halogen, a precursor or a large ligand, or was on Mo or a silicide.", "In all 26 whole reactions that were checked against tabulated enthalpies (of metal halides, carbonyls and RuO₄), all four methods put the way from the gaseous precursor to the film too far uphill, by a mean 1.6 to 1.9 eV a molecule (47% to 57% of the mean size). Their spread doesn't show this error, and how it's shared among the steps is unknown.", "That check is of clean faces. Among spectators only two values were checked, water's binding among O on Ru and CO's barrier to burning among O on Rh (with 0.44 of a layer, against the measured 0.5), and the mean absolute error was 0.18 eV (20% of the mean size) in rev-vdW-DF2, 0.33 (37%) in r²SCAN+rVV10, 0.18 (21%) in optB88-vdW and 0.27 (30%) in RPBE. These are too few for a pass.", "A lower arrangement may exist. A fragment that is no step's reactant has seldom had such a start.", "Of 161 random states and tops on covered faces, a search twice as long from another seed found one lower by over 0.1 eV for 29 (18%), by 1.12 eV at most, and only a higher one for 25. It found one for 1 of the 2 that had none.", "In 14 random cases with no spin in the narrower cells, VASP's r²SCAN+rVV10 gave the saddles' heights over their two ends within 0.008 eV of this program's on average (1.0% of their mean size), and 0.04 eV at worst."], "outcome": "The top is a saddle that was converged on DFT's forces, with a negative curvature along its mode. DFT relaxations from its two sides gave the structures before and after it. Those could stop at 0.05 eV/Å, so either may be a shelf and no true minimum.", "top_above_the_reactants_eV": {"covered": {"rev-vdW-DF2": 1.44, "r²SCAN+rVV10": 1.33, "optB88-vdW": 1.52, "RPBE": 1.62, "range": "0.29 eV, 20% of their mean size (0.19 eV without RPBE)"}, "clean": {"rev-vdW-DF2": 0.51, "r²SCAN+rVV10": 0.46, "optB88-vdW": 0.58, "RPBE": 0.72}}, "top_above_the_free_molecule_eV": {"covered": {"rev-vdW-DF2": -0.11, "r²SCAN+rVV10": -0.55, "optB88-vdW": -0.31, "RPBE": 1.82, "range": "2.37 eV, 340% of their mean size (0.44 eV without RPBE)", "signs": "differ, but only by RPBE's"}, "clean": {"rev-vdW-DF2": -2.74, "r²SCAN+rVV10": -3.43, "optB88-vdW": -2.58, "RPBE": 1.03}}, "rise_of_the_top_from_the_clean_face_eV": {"rev-vdW-DF2": 2.63, "r²SCAN+rVV10": 2.88, "optB88-vdW": 2.27, "RPBE": 0.79, "range": "2.09 eV, 98% of their mean size (0.61 eV without RPBE)", "signs": "agree"}, "rates": {"about": "By transition-state theory, at kT/h over the highest in free energy of the top and the two sides, with no tunnelling, diffusion or count of equivalent paths. Where two fragments meet, a constant is per site, and is to be multiplied by both coverages. The adsorbate's atoms vibrate harmonically on a rigid slab, with imaginary modes and those under 50 cm⁻¹ raised to that, which understates the entropy of what is loosely bound. They leave out the layer's own vibrations and the entropy of its arrangements. The products apart have no energy here, so no rise to them is counted.", "°C": [200, 300, 400], "forward": {"rev-vdW-DF2_zero_point_change_to_the_top_eV": -0.12, "rev-vdW-DF2_prefactor_over_the_top_at_300_°C_per_s": "4.2e+12", "log10_rate_constant_per_s": {"rev-vdW-DF2": [-1.4, 1.1, 2.8], "r²SCAN+rVV10": [-0.2, 2.0, 3.7], "optB88-vdW": [-2.3, 0.3, 2.2], "RPBE": [-3.4, -0.5, 1.5], "range": [3.2, 2.5, 2.2], "range_without_RPBE": [2.1, 1.7, 1.5]}}, "from_the_gas": {"about": "Of an ideal gas that is trapped at every collision, and then either leaves or takes this step, on 15 sites a nm². It assumes a free way to where the path begins, which may be a ready hole in the layer, so the real chance may be orders of magnitude lower.", "collisions_per_site_and_s_at_10_Pa": [4600.0, 4200.0, 3900.0], "log10_chance_per_collision_if_the_way_in_is_free": {"rev-vdW-DF2": [-4.0, -4.1, -4.2], "r²SCAN+rVV10": [-0.1, -0.5, -1.0], "optB88-vdW": [-1.8, -2.4, -2.7], "RPBE": [-24.5, -21.1, -18.7], "range": [24.4, 20.6, 17.7], "range_without_RPBE": [3.9, 3.6, 3.2]}}}, "in_rev-vdW-DF2": {"apart": {"Rh(EtCp)(cod)*": "C to 1 Rh"}, "along_the_path": {"before": {"eV_against_the_top_on_the_structures_mesh": -1.04, "parting_C6–H8_Å": 1.11, "bonded": "C to 1 Rh"}, "top": {"eV_against_the_top_on_the_structures_mesh": 0.0, "parting_C6–H8_Å": 1.53, "bonded": "C to 1 Rh (×2); H to 1 Rh"}, "after": {"eV_against_the_top_on_the_structures_mesh": -0.69, "parting_C6–H8_Å": 2.78, "bonded": "C to 1 Rh (×2); H to 2 Rh"}}, "at_the_top": {"bonds_to_the_slab_Å": {"C6–Rh(s)": [2.26], "H8–Rh(s)": [1.61], "C9–Rh(s)": [2.47]}, "own_bonds_Å": {"C2–C6": 1.52, "Rh1–C9": 2.31, "C6–C9": 1.46, "Rh1–C10": 2.23, "C9–C10": 1.46, "Rh1–C12": 2.29, "C10–C12": 1.43, "Rh1–C14": 2.26, "C12–C14": 1.42, "Rh1–C16": 2.2, "C9–C16": 1.46, "C14–C16": 1.43, "Rh1–C18": 2.14, "Rh1–C20": 2.16, "C18–C20": 1.42, "C20–C22": 1.52, "C22–C25": 1.54, "Rh1–C28": 2.14, "C25–C28": 1.51, "Rh1–C30": 2.14, "C28–C30": 1.42, "C30–C32": 1.52, "C18–C35": 1.51, "C32–C35": 1.54}, "bader_charge_e": 0.51, "bader_charges_e": {"Rh1": 0.48, "C2": 0.03, "C6": -0.03, "C9": -0.09, "C10": -0.11, "C12": -0.07, "C14": -0.06, "C16": -0.1, "C18": -0.09, "C20": -0.08, "C22": 0.06, "C25": 0.06, "C28": -0.07, "C30": -0.09, "C32": 0.05, "C35": 0.06}, "work_function_eV": {"the_layer_alone": 5.82, "with_it": 4.19}, "wavenumbers_cm-1": "757i 29 33 47 53 53 63 87 116 144 165 181 209 224 239 247 250 290 304 321 348 368 374 413 443 450 469 495 547 559 577 593 629 675 683 764 781 801 805 811 826 837 847 856 868 877 885 901 946 951 960 967 982 994 1012 1017 1033 1047 1059 1061 1072 1118 1141 1161 1171 1184 1202 1215 1226 1229 1283 1284 1288 1316 1320 1329 1354 1356 1359 1364 1385 1417 1419 1426 1437 1441 1447 1453 1457 1470 1961 2892 2894 2938 2950 2955 2958 2963 2984 2987 2992 3005 3013 3014 3028 3029 3040 3127 3131 3140 3151", "to_the_nearest_spectators_Å": ["H15–O(l) 2.44", "H4–O(l) 2.97", "C6–O(l) 3.00"], "structure_Å": "Rh1 0.00 0.00 4.16; C2 -2.18 2.91 3.06; H3 -1.78 2.89 4.09; H4 -3.07 3.55 3.05; H5 -1.42 3.35 2.40; C6 -2.52 1.49 2.65; H7 -3.32 1.03 3.25; H8 -3.60 1.82 1.61; C9 -1.42 0.55 2.42; C10 -1.46 -0.88 2.71; H11 -2.35 -1.43 3.00; C12 -0.19 -1.45 2.40; H13 0.07 -2.50 2.44; C14 0.69 -0.39 2.04; H15 1.74 -0.50 1.78; C16 -0.03 0.84 2.13; H17 0.38 1.82 1.87; C18 -0.90 -0.48 6.04; H19 -1.89 -0.91 5.84; C20 0.21 -1.33 5.85; H21 0.00 -2.34 5.48; C22 1.54 -1.16 6.56; H23 1.37 -0.70 7.55; H24 1.97 -2.16 6.77; C25 2.55 -0.34 5.74; H26 3.31 0.12 6.39; H27 3.09 -1.02 5.06; C28 1.89 0.72 4.88; H29 2.47 1.04 4.02; C30 0.86 1.59 5.32; H31 0.73 2.51 4.73; C32 0.33 1.64 6.74; H33 1.13 1.35 7.44; H34 0.07 2.68 6.99; C35 -0.91 0.74 6.94; H36 -1.01 0.44 8.00; H37 -1.81 1.33 6.70; Rh(s) -2.79 1.08 0.44; O(l) 2.89 1.35 0.67; O(l) -4.42 4.82 0.73; O(l) -1.50 2.50 0.01"}}, "notes": ["Rh(EtCp)(cod)* is bound differently on the clean face (Rh to 5 Rh; C to 1 Rh (×5)), so the two faces' values are of unlike states.", "The two faces' tops are bound in unlike ways, so their difference includes a change of path.", "In RPBE the reactant lies above the free molecule at this structure, so barriers and rates from that state mean little there."], "doubts": ["The barrier to getting through the layer from the gas has no estimate here, and may be what limits this step.", "Some of these results are doubtful; see the notes after them."], "notes_on_the_results": {"doubts": ["Rh(EtCp)(cod)* on the clean face has a ring that lies on the slab, and holds its Rh by only one carbon, so it's well on the way to splitting.", "In rev-vdW-DF2 1 of 5 starts of Rh(EtCp)(cod)* on the clean face didn't stay as they were. The lowest of those became Rh(cod)* + (EtCp)*, 1.08 eV below the given state, which may be short-lived.", "The top, with the layer, moves an atom of the slab by about 0.84 Å, so it doesn't simply lie on the face as that was cut."]}, "run_times": ["a search for a fragment's layers with the learned potential PET-MAD (160 atoms): 5,590 s on 16 vCPUs (Intel Xeon).", "anneals by molecular dynamics, and relaxations with a learned potential, and not DFT (134 atoms): 45 s on one shared H100.", "relaxations with a learned potential, and not DFT (134 atoms): 1 s on one shared H100.", "rev-vdW-DF2 relaxation of a slab in our DFT code, 5 runs (134 atoms): 206 to 1,100 s each on 16 vCPUs (AMD EPYC, Intel Xeon).", "rev-vdW-DF2 single point on a slab in our DFT code, with a search for lower electronic states, 4 runs (134 to 171 atoms): 123 to 868 s each on 16 vCPUs (AMD EPYC, Intel Xeon).", "a search for a fragment's poses with the learned potential PET-MAD (157 atoms): 3,440 s on 16 vCPUs (AMD EPYC).", "a search for a step's saddles with the learned potential PET-MAD, 2 runs (157 to 171 atoms): 2,770 to 4,145 s each on 16 vCPUs (AMD EPYC, Intel Xeon).", "a search for a fragment's poses among spectators with the learned potential PET-MAD (171 atoms): 2,919 s on 16 vCPUs (AMD EPYC).", "rev-vdW-DF2 search for a saddle and its ends in our DFT code, with the learned potential PET-MAD choosing the steps (171 atoms): 8,236 s on 16 vCPUs (AMD EPYC).", "r²SCAN+rVV10 single point on a slab in our DFT code, with a search for lower electronic states, 2 runs (134 to 171 atoms): 379 to 679 s each on 16 vCPUs (AMD EPYC, Intel Xeon).", "optB88-vdW single point on a slab in our DFT code, with a search for lower electronic states, 2 runs (134 to 171 atoms): 154 to 192 s each on 16 vCPUs (AMD EPYC, Intel Xeon).", "RPBE single point on a slab in our DFT code, with a search for lower electronic states, 2 runs (134 to 171 atoms): 86 to 498 s each on 16 vCPUs (AMD EPYC, Intel Xeon).", "rev-vdW-DF2 force constants of an adsorbate by finite differences in our DFT code, 7 runs (171 atoms): 2,065 to 8,387 s each on 16 vCPUs (AMD EPYC, Intel Xeon)."]}